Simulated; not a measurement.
{"formula": "Ti6CSb2", "space_group": "I4/mmm", "property": "orbital make-up of the electronic states", "method": {"name": "r²SCAN, with Löwdin's projections of the states", "program": "our DFT code", "known_error": "In our tests on 61 crystals, our DFT code and VASP agreed within 0.05 eV on a centre and 1 point on a share nine times in ten, but another choice of orbitals often changes a share by 10 to 60% of itself, and typically moves a centre by 0.1 eV, or by 0.3 for an early metal's d and 0.7 for a metal's p."}, "notes": ["Our DFT code projects the states on free atoms' orbitals, made orthogonal by Löwdin's method, and our own script averages over energy, so counts and shares are approximate.", "A shell's centre is the mean energy of the middle 80% of its filled states, over all its element's atoms, and its marks are the means around their 10% and 90% points. Its count includes its share of the bonds, so a formally empty shell has one too.", "Energies are from the Fermi level, and states are counted down to −17 eV. A shell may have gaps between its marks, so its centre is a mean and needn't be a level. Weight in a distant band can pull a mark far out, and the centre too.", "Densities of states are of both spins, and are converged to about 5%, except beside narrow peaks and in dips. Those at the Fermi level are averaged over about 0.1 eV, so beside a steep edge they take in its tail.", "The rest of the states lies in shells that aren't named, such as most elements' outer s, or in no orbital, as between the atoms. Most metals' empty p shells aren't projected on, so their neighbours' counts and shares take in part of that weight.", "These states are calculated without spin–orbit coupling, which would split Sb 5p."], "caution": "The crystal's structure or ground state is in some doubt; see the notes after the results.", "values": {"filled_shells": {"Ti 3d": {"electrons_per_atom": 3.0, "centre_eV": -1.78, "lower_mark_eV": -5.1, "upper_mark_eV": -0.3}, "C 2p": {"electrons_per_atom": 3.4, "centre_eV": -3.87, "lower_mark_eV": -5.4, "upper_mark_eV": -2.5}, "Sb 5s": {"electrons_per_atom": 1.5, "centre_eV": -10.78, "lower_mark_eV": -11.5, "upper_mark_eV": -9.1}, "Sb 5p": {"electrons_per_atom": 3.8, "centre_eV": -4.25, "lower_mark_eV": -5.8, "upper_mark_eV": -2.8}}, "states_at_the_fermi_level_per_eV_per_atom": 0.64, "mean_states_per_eV_per_atom_in_ranges_from_the_fermi_level": {"−1.5 to 0 eV": 0.86, "−0.3 to 0 eV": 0.65, "0 to 0.3 eV": 0.69, "0 to 1.5 eV": 0.95}, "shares_at_the_fermi_level_percent": {"Ti 3d": 89, "Sb 5p": 2, "C 2p": 2, "the rest": 7}, "states_at_the_fermi_level_per_eV_per_atom_of_its_element": {"Ti 3d": 0.85, "C 2p": 0.097, "Sb 5s": 0.009, "Sb 5p": 0.069}}, "structure": {"cell": {"a": 5.805, "c": 8.679}, "sites": [["Ti", "4e", 0, 0, 0.246], ["Ti", "8h", 0.2596, 0.2596, 0], ["C", "2a", 0, 0, 0], ["Sb", "4d", 0, 0.5, 0.25]], "relaxed_in": "r²SCAN", "starting_structure": "a calculated one from the Alexandria database"}, "ground_state": {"method": "r²SCAN", "program": "our DFT code", "energy_above_hull_meV_per_atom": 74, "magnetic_order": "antiferromagnetic"}, "notes_on_the_results": {"notes": ["Within 1.5 eV of the Fermi level the density of states, per eV and atom and averaged over about 0.1 eV, is highest (1.30) at −0.60 eV. It stays above half of that from −1.28 to −0.12 eV. Within 1.5 eV of the Fermi level it is lowest (0.43) at −1.45 eV.", "The remaining notes are on the crystal's structure and ground state.", "DFT often gives a metal weak moments that the real one lacks, so this one's may not be real.", "In its magnetic order, a distortion strains the crystal by up to 3.0% and shifts atoms by up to 0.06 Å, which is averaged out in the structure that is given."]}, "run_times": {"this_property": ["Our DFT code, r²SCAN single point with density of states (18 atoms, 180 k-points, 968-point k-mesh for the density of states, spin-polarised): 2.1 min on 16 vCPUs (AMD EPYC)."]}}